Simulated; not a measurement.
{"formula": "Y8GeTe3S3", "space_group": "R-3m", "property": "optical response and colour of a metal", "method": {"name": "r²SCAN+rVV10", "program": "dft", "known_error": "In our tests on 21 metals, its reflectance near 633 nm missed the measured one by 4 percentage points in the median, but by 19 to 28 in copper, TiN and AuAl₂, and in an earlier test by 38 in VN."}, "notes": ["The spectrum is that of independent particles, without local fields or spin–orbit coupling. The free electrons' damping isn't calculated, but taken as 0.1 eV. The transitions between bands are smeared by 0.1 eV, and their lifetimes, which would smooth peaks and dips, are left out.", "A reflectance is a flat surface's at normal incidence, and the colour is that of its mirror reflection in daylight. They and ε are means over polarisations. The film is free-standing and has that mean ε, and the sunlight is AM1.5G. The sphere is far smaller than the wavelength, and a value for a range is a mean over photon energy.", "The lowest plasmon is taken as the first energy at which ε₁ rises through zero with an ε₂ under 2, or under 5 if that zero is sharp. The strongest peak of energy loss can lie far higher. Over 8 eV ε₁ often grazes zero, so the plasmon can be many eV wide, and another zero could have counted. Its energy hasn't been tested against measurement."], "structure": {"cell": {"a": 8.092, "c": 20.75}, "sites": [["Y", "6c", 0, 0, 0.2653], ["Y", "18h", 0.1623, 0.8377, 0.594], ["Ge", "3a", 0, 0, 0], ["Te", "9d", 0.5, 0, 0.5], ["S", "9e", 0.5, 0, 0]], "relaxed_in": "r²SCAN+rVV10", "starting_structure": "a calculated one from the Alexandria database"}, "values": {"unscreened_plasma_energy_of_free_electrons_eV": 2.21, "least_unscreened_plasma_energy_over_polarisations_eV": 1.53, "polarisation_of_plasmon_and_onset": "across c", "lowest_plasmon_eV": 16.29, "interband_onset_eV": null, "reflectance_percent": {"450 nm": 27, "550 nm": 34, "633 nm": 40, "650 nm": 40}, "permittivity_at_633_nm": {"ε1": 1.5, "ε2": 10}, "interband_ε2": {"0.5 eV": 46, "0.75 eV": 21, "1 eV": 16, "1.25 eV": 12, "1.5 eV": 8.8, "2 eV": 9.9, "3 eV": 6.1, "5 eV": 6.2}, "colour_CIELAB": {"L*": 66, "a*": 2, "b*": 10, "C*": 10}, "sunlight_absorbed_by_an_opaque_piece_percent": 54, "daylight_through_a_10_nm_film_percent": 46, "width_of_hyperbolic_range_eV": 0.0, "absorption_of_a_small_sphere_in_water_um2_per_um3": {"400 to 700 nm": 23, "700 to 1350 nm": 11}, "mean_interband_ε2_from_800_to_2500_nm": 18}, "ground_state": {"method": "r²SCAN+rVV10", "program": "dft", "energy_above_hull_meV_per_atom": 54, "magnetic_order": "none"}, "notes_on_the_results": {"notes": ["The free electrons' plasma energy is 2.21 eV (2.5 across c and 1.5 along c). The plasmon is given for light polarised across c, where the crystal conducts best. That polarisation's ε₁ first rises through zero at 2.03 eV, but with an ε₂ of 6.6 that is too damped to count as a plasmon. The lowest zero that is sharp, or has little loss, is the plasmon at 16.29 eV.", "Up to 8 eV, the mean ε₂ of the transitions between bands has a local peak of 7.3 at 4.5 eV. For light polarised across c, the ε₂ of the transitions between bands is already over 1 at 0.3 eV, the lowest energy that is looked at, so no onset is given. A clear window, in which it stays under 1 just above the plasmon, is looked for only where the plasmon lies under 5 eV.", "At 633 nm, by axis, ε is −0.14 + 6.8i across c and 4.8 + 17i along c. Depending on the polarisation, it reflects 36% across c and 47% along c, a contrast of 10 points by the unrounded values.", "The absorption of a small sphere of it in water has no strong, clear peak between 0.5 and 5 eV. The sphere's plasmon needs ε₁ near −3.5 and a small ε₂.", "From 0.43 eV to 2.02 eV, ε₁ is negative for one polarisation and positive for another, and that is the widest of several such stretches. But to count as hyperbolic it has to be larger in size than ε₂ in both, and no such range is 0.05 eV wide. Within that stretch it comes nearest at 1.08 eV, where ε is −13 + 15i across c and 10 + 11i along c."]}, "run_times": {"this_property": ["r²SCAN+rVV10 single point with independent-particle optics (15 atoms, 196 k-points, 233 bands, k·p interpolation between the k-points): 50 s on 16 vCPUs (AMD EPYC)."]}}